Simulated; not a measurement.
{"formula": "BaBi2Nb2O9", "space_group": "I4/mmm", "property": "band gap under pressure", "method": {"name": "r²SCAN, from cells of slightly less and more volume with the shape and atoms relaxed, at 0 K", "program": "dft", "known_error": "In our tests of r²SCAN on nine mostly stiff crystals without moments, the gap's dE/d ln V was on average 1.0 eV from the measured one and its dE/dP 7 meV per GPa, though a soft crystal's error per GPa can be many times that."}, "notes": ["The slopes leave out spin–orbit coupling, which can change them.", "The remaining notes are on the crystal's structure and ground state.", "The gap in r²SCAN is typically 20 to 30% too narrow, by our tests."], "caution": "Some of these results are doubtful; see the notes after them.", "structure": {"cell": {"a": 3.943, "c": 24.663}, "sites": [["Ba", "2a", 0, 0, 0], ["Bi", "4e", 0, 0, 0.2012], ["Nb", "4e", 0, 0, 0.4105], ["O", "2b", 0, 0, 0.5], ["O", "4d", 0, 0.5, 0.25], ["O", "4e", 0, 0, 0.3351], ["O", "8g", 0, 0.5, 0.0822]], "relaxed_in": "r²SCAN", "starting_structure": "a calculated one from the Open Quantum Materials Database"}, "values": {"gap_slope_with_pressure_meV_per_GPa": 13.7, "gap_slope_with_log_volume_eV": -1.68, "least_direct_gap_slope_with_log_volume_eV": -1.72, "hydrostatic_bulk_modulus_GPa": 123}, "ground_state": {"method": "r²SCAN", "program": "dft", "energy_above_hull_meV_per_atom": 21, "band_gap_eV": 1.9, "band_gap_with_spin_orbit_eV": 1.89, "magnetic_order": "none"}, "notes_on_the_results": {"notes": ["With 2% less and more volume (steps of 0.02 in ln V), and the shape and atoms relaxed, the pressure changes by +2.56 and −2.35 GPa, which is a bulk modulus of 123 GPa. Each 1% of volume changes a by 0.15% and c by 0.70%.", "The r²SCAN gap changes by +34 meV when squeezed and by −34 meV when stretched, so dE/d ln V is −1.68 eV and dE/dP is 13.7 meV per GPa.", "The least direct gap changes by +34 meV when squeezed and by −35 meV when stretched, so its dE/d ln V is −1.72 eV and its dE/dP is 14.0 meV per GPa.", "Its elastic constants didn't settle whether the structure is mechanically stable, and these results are for it with its symmetry kept.", "The remaining notes are on the crystal's structure and ground state.", "The crystal lies 21 meV per atom above another structure of this formula, one from the Materials Project in space group Cmc2_1."]}, "run_times": {"this_property": ["r²SCAN relaxation in a fixed cell, 5 runs (14 atoms, 200 k-points): from 7 s (1 step) to 18 s (3 steps) on 16 vCPUs (AMD EPYC), summing to 62 s.", "r²SCAN single point with band energies, 3 runs (14 atoms, 49 k-points, bands at 29 k-points): 8 s each on 4 vCPUs (AMD EPYC), summing to 24 s.", "Together these used 18 vCPU-minutes."]}}